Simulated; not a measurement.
{"material": "amorphous SiO₂/largely crystalline HfO₂ with an oxide layer of 50% Ca and 50% Sm", "family": "dipole layers between amorphous silica and largely crystalline hafnia", "design": {"dopant": "Sm", "codopant": "Ca", "share": 50}, "added_cations_1e14_per_cm2": {"Ca": 3.63, "Sm": 3.63}, "method": "Learned potentials made this structure. NEP89 quenched the two films, and PET-MAD relaxed them, and then, with every mass set to 25 u, melted the middle of the stack at 5000 K, held it at 3200 K for 4.5 ps, cooled it to 1400 K in 9 ps and then to 100 K, and relaxed it. r²SCAN in our DFT code at 500 eV (PAW, Γ point, dipole correction) then relaxed it for up to 12 steps, towards 0.12 eV/Å. Atoms tagged 0 stayed where the potentials put them, and those tagged 2 moved as one body. The undoped stacks' and crystalline oxides' values were calculated beforehand in our DFT code, with the same PAW files. A threshold shift is the vacuum step of a blank, which is the same stack with a layer of HfO₂, less this stack's. The learned potential is poor for open 4f shells, so it melted Y in place of Sm, and only the DFT relaxation tells the two apart. There Sm is trivalent, with its 4f electrons held in the core, so their levels are left out of the gap.", "check_against_measurements": "This method missed its check: for six elements, differences between mean shifts were 0.32 V off, where 0.25 was allowed and predicting no change gives 0.44. That supports a large change's direction, and not its size. The other quantities are unchecked. No measured shift was compared for Ca. No measured shift was compared for Sm.", "limits": "There is no silicon channel, gate metal or fixed charge, and the layer was put at the interface by hand. The potentials have no explicit long-range electrostatics. PET-MAD's energies favour large dipoles more than r²SCAN's do, so it probably exaggerates differences between layers. The slab's free faces can set its gap. The melt's height is fixed by an assumed volume for each oxide, which the added thickness mostly repeats.", "note": "This is one small glass. Its step scatters from glass to glass by 0.6 to 1.2 V, depending on the layer, so only the mean of many is a prediction. A state's shares are as our DFT code divides it among the atoms, and another division would give other shares.", "caution": "Some of these results are doubtful; see the notes after them.", "zero_of_the_shifts": "The blank only adds HfO₂ to HfO₂, which should shift nothing, yet its vacuum step lies 0.26 ± 0.05 V from that of the stack with no layer, for an unknown cause. So the zero of these shifts is unsure by about that much, and those from the blank were mostly more negative than the measured ones.", "threshold_shift_of_all_cells_V": {"mean": -0.645, "standard_error": 0.078, "cells": 128, "mean_from_the_stack_with_no_layer": -0.38}, "r2SCAN": {"vacuum_step_hafnia_less_silica_eV": -0.358, "slab_gap_eV": 4.299, "highest_filled_state_shares": {"Si": 0.01, "O": 0.95, "Hf": 0.04, "Ca": 0.0, "Sm": 0.0}, "lowest_empty_state_shares": {"Si": 0.14, "O": 0.6, "Hf": 0.18, "Ca": 0.05, "Sm": 0.04}, "threshold_shift_V": -1.617, "largest_force_left_eV_per_angstrom": 0.284, "dopants": {"Ca": {"effective_coordination_number": 4.58, "oxygen_bond_angstrom": 2.303, "share_of_its_oxygens_on_Si": 0.71, "share_of_its_oxygens_on_Hf": 0.35}, "Sm": {"effective_coordination_number": 5.62, "oxygen_bond_angstrom": 2.378, "share_of_its_oxygens_on_Si": 0.5, "share_of_its_oxygens_on_Hf": 0.59}}, "Si_O_Si_bridges": 39, "oxygens_on_one_Si": 18, "O_O_bonds": 0}, "structure_from_the_learned_potentials": {"cell_angstrom": [10.5, 10.5, 29.0], "elements": "Si Si O O O Si O Si Si O O Si O O Si O O O O O O Si O O Si Si Si Si O O O Si O O O O Si O Si O O O O O Si O O O Si O O Si O Si O O Si O O O Si O Si O O O O O Si O Si O O O O Hf O Hf O Hf O O Hf O Hf Hf O O Hf O O O Hf O Hf O Hf O O O Hf O Hf O Hf Hf O Hf O O O O O O O O O O O O Hf O O O O Hf Hf O O Hf O O O Hf Hf Hf O Hf O O Hf O O O O Ca Sm Ca O O O Ca Sm O O O Sm O O Ca Sm O", "tags": "011011000100011110110110101111011001110111111100100100111010000011000100212111112222122221121212211111221112212111212121221212121222212221112211111111111111111111", "positions_angstrom": [[5.265, 9.789, 6.288], [7.557, 5.736, 9.307], [4.305, 6.399, 14.629], [4.364, 3.748, 6.693], [8.623, 5.352, 10.461], [4.59, 6.014, 13.087], [2.082, 4.79, 7.344], [4.171, 7.804, 8.302], [0.012, 1.104, 7.015], [3.477, 9.747, 12.044], [4.382, 6.175, 8.021], [0.307, 8.926, 6.024], [2.952, 1.602, 7.498], [9.152, 10.246, 11.986], [9.41, 8.669, 11.498], [7.346, 6.195, 15.557], [7.776, 0.076, 14.47], [5.263, 8.869, 7.666], [0.062, 3.951, 11.496], [8.168, 7.806, 12.166], [6.665, 4.502, 8.814], [4.162, 8.453, 11.396], [1.756, 2.916, 9.248], [0.81, 10.486, 6.127], [8.908, 0.577, 13.438], [8.231, 9.89, 6.261], [0.518, 8.16, 13.937], [6.74, 7.32, 11.614], [9.535, 4.824, 15.191], [1.824, 1.2, 12.749], [0.596, 0.721, 8.513], [8.748, 5.74, 16.246], [2.726, 2.493, 15.606], [3.448, 6.298, 5.653], [4.139, 8.991, 5.362], [6.163, 6.206, 12.688], [2.998, 0.792, 11.747], [7.817, 2.221, 9.716], [2.056, 1.378, 8.831], [1.388, 6.792, 14.183], [9.313, 8.452, 9.884], [8.635, 2.079, 12.886], [6.599, 6.82, 10.098], [6.014, 3.716, 16.496], [10.249, 5.056, 10.348], [4.181, 1.855, 12.023], [1.498, 8.148, 5.233], [10.365, 4.466, 8.82], [7.389, 3.337, 17.291], [6.758, 9.815, 5.602], [2.825, 8.132, 7.443], [6.49, 3.044, 9.567], [8.307, 6.558, 8.113], [2.994, 7.885, 5.836], [3.921, 8.164, 9.85], [2.654, 0.681, 10.149], [5.027, 3.188, 12.36], [8.932, 0.849, 6.652], [0.254, 8.263, 12.298], [9.318, 9.075, 5.335], [3.603, 5.219, 6.913], [0.397, 2.699, 6.905], [4.455, 2.186, 7.3], [5.073, 0.924, 6.463], [5.891, 3.502, 11.046], [0.736, 6.269, 10.551], [5.297, 2.321, 8.699], [10.45, 8.149, 7.442], [1.056, 3.74, 8.014], [5.74, 8.595, 11.759], [9.045, 8.014, 8.272], [8.076, 9.159, 7.694], [2.089, 5.508, 23.708], [5.852, 3.083, 13.728], [9.084, 5.508, 23.704], [0.178, 0.199, 19.609], [7.878, 9.118, 17.233], [3.649, 5.526, 19.482], [10.213, 0.729, 14.416], [9.068, 8.105, 18.511], [9.077, 2.699, 23.764], [2.083, 0.258, 23.714], [0.335, 1.55, 23.342], [0.339, 0.296, 21.758], [0.328, 5.143, 19.606], [9.091, 9.387, 22.244], [9.089, 0.259, 23.715], [0.334, 3.022, 21.955], [3.836, 6.798, 23.34], [9.733, 6.772, 17.005], [6.948, 7.067, 18.528], [5.586, 7.948, 23.767], [7.502, 5.31, 19.618], [5.582, 0.258, 23.7], [1.756, 0.855, 14.778], [7.344, 0.291, 21.757], [2.087, 4.136, 22.236], [9.248, 6.524, 19.685], [2.131, 4.278, 20.139], [1.713, 1.562, 19.335], [6.989, 1.032, 19.621], [5.842, 9.668, 20.012], [9.082, 4.133, 22.238], [7.322, 5.544, 21.758], [2.418, 8.419, 18.535], [3.697, 0.805, 19.629], [8.161, 4.797, 17.532], [5.579, 4.138, 22.24], [2.089, 2.7, 23.764], [9.128, 4.128, 20.173], [2.086, 7.95, 23.766], [0.352, 9.182, 18.201], [2.123, 9.647, 20.136], [3.853, 9.881, 18.165], [7.341, 8.268, 21.955], [8.188, 2.442, 16.195], [5.582, 5.506, 23.718], [7.199, 2.975, 18.825], [3.824, 0.289, 21.752], [1.716, 6.669, 19.222], [5.587, 9.379, 22.237], [5.579, 2.698, 23.764], [4.267, 7.383, 18.754], [3.837, 8.264, 21.947], [3.786, 2.129, 18.032], [3.831, 1.549, 23.334], [5.806, 8.925, 18.131], [3.833, 3.012, 21.939], [5.538, 4.874, 19.924], [7.336, 6.797, 23.342], [0.339, 8.268, 21.945], [0.341, 5.545, 21.753], [7.329, 3.018, 21.945], [1.886, 2.622, 17.549], [0.339, 6.802, 23.336], [2.088, 9.386, 22.238], [3.84, 5.541, 21.756], [3.448, 8.452, 15.106], [5.327, 1.78, 20.219], [2.429, 7.838, 16.589], [7.332, 1.552, 23.336], [9.091, 7.948, 23.767], [5.255, 8.276, 16.177], [0.839, 1.116, 16.688], [3.672, 7.123, 12.257], [1.626, 5.463, 12.315], [9.142, 0.444, 16.497], [9.646, 1.999, 10.8], [3.675, 10.474, 15.204], [9.676, 8.412, 14.738], [3.52, 5.008, 17.564], [1.294, 5.834, 16.277], [4.82, 1.691, 16.234], [9.105, 9.376, 20.142], [0.685, 4.211, 17.823], [9.129, 1.055, 18.72], [5.316, 5.955, 16.676], [6.247, 0.534, 17.759], [4.021, 4.556, 12.606], [7.478, 8.403, 14.944], [7.932, 3.564, 14.215], [1.672, 9.29, 14.329]]}, "structure_after_r2SCAN": {"cell_angstrom": [10.5, 10.5, 29.0], "elements": "Si Si O O O Si O Si Si O O Si O O Si O O O O O O Si O O Si Si Si Si O O O Si O O O O Si O Si O O O O O Si O O O Si O O Si O Si O O Si O O O Si O Si O O O O O Si O Si O O O O Hf O Hf O Hf O O Hf O Hf Hf O O Hf O O O Hf O Hf O Hf O O O Hf O Hf O Hf Hf O Hf O O O O O O O O O O O O Hf O O O O Hf Hf O O Hf O O O Hf Hf Hf O Hf O O Hf O O O O Ca Sm Ca O O O Ca Sm O O O Sm O O Ca Sm O", "tags": "011011000100011110110110101111011001110111111100100100111010000011000100212111112222122221121212211111221112212111212121221212121222212221112211111111111111111111", "positions_angstrom": [[5.265, 9.789, 6.288], [7.578, 5.722, 9.282], [4.262, 5.843, 14.467], [4.364, 3.748, 6.693], [8.64, 5.363, 10.444], [4.552, 5.788, 12.91], [2.082, 4.79, 7.344], [4.171, 7.804, 8.302], [0.012, 1.104, 7.015], [3.579, 9.751, 11.96], [4.382, 6.175, 8.021], [0.307, 8.926, 6.024], [2.952, 1.602, 7.498], [9.249, 9.9, 11.804], [9.504, 8.339, 11.446], [7.75, 5.542, 15.098], [7.853, -0.486, 14.25], [5.263, 8.869, 7.666], [-0.538, 3.462, 11.499], [8.224, 7.534, 12.131], [6.665, 4.502, 8.814], [4.256, 8.433, 11.407], [1.762, 2.909, 9.253], [0.81, 10.486, 6.127], [8.913, 0.177, 13.25], [8.231, 9.89, 6.261], [0.685, 7.719, 13.75], [6.754, 7.213, 11.565], [9.966, 4.268, 14.698], [1.928, 1.231, 12.595], [0.596, 0.721, 8.513], [9.157, 5.121, 15.826], [2.893, 2.104, 15.271], [3.448, 6.298, 5.653], [4.139, 8.991, 5.362], [6.142, 6.054, 12.563], [3.073, 0.749, 11.601], [7.895, 2.129, 9.316], [2.056, 1.378, 8.831], [1.438, 6.303, 13.975], [9.401, 8.248, 9.839], [8.397, 1.541, 12.589], [6.6, 6.806, 10.029], [6.222, 3.287, 16.29], [10.165, 4.716, 10.448], [4.278, 1.796, 11.655], [1.498, 8.148, 5.233], [10.365, 4.466, 8.82], [7.662, 2.819, 16.87], [6.758, 9.815, 5.602], [2.825, 8.132, 7.443], [6.591, 2.99, 9.45], [8.307, 6.558, 8.113], [2.994, 7.885, 5.836], [3.97, 8.078, 9.876], [2.656, 0.555, 10.042], [5.108, 3.064, 12.17], [8.932, 0.849, 6.652], [0.362, 7.889, 12.126], [9.318, 9.075, 5.335], [3.603, 5.219, 6.913], [0.397, 2.699, 6.905], [4.455, 2.186, 7.3], [5.073, 0.924, 6.463], [6.25, 3.324, 11.049], [0.886, 5.528, 11.016], [5.297, 2.321, 8.699], [10.45, 8.149, 7.442], [1.056, 3.74, 8.014], [5.846, 8.547, 11.729], [9.045, 8.014, 8.272], [8.076, 9.159, 7.694], [2.335, 4.83, 23.298], [5.778, 2.893, 13.613], [9.33, 4.83, 23.294], [0.464, -0.394, 19.23], [8.108, 8.475, 16.924], [3.869, 4.904, 19.135], [10.298, 0.419, 14.084], [9.368, 7.486, 18.115], [9.324, 2.02, 23.354], [2.329, -0.421, 23.304], [0.581, 0.871, 22.932], [0.585, -0.382, 21.348], [0.543, 4.539, 19.214], [9.337, 8.709, 21.834], [9.335, -0.419, 23.305], [0.581, 2.344, 21.545], [4.082, 6.119, 22.93], [10.086, 6.178, 16.608], [7.176, 6.39, 18.072], [5.832, 7.269, 23.357], [7.744, 4.66, 19.194], [5.828, -0.421, 23.29], [1.875, 0.445, 14.548], [7.59, -0.388, 21.348], [2.333, 3.457, 21.826], [9.461, 5.903, 19.295], [2.358, 3.621, 19.717], [2.01, 0.954, 18.968], [7.27, 0.453, 19.25], [6.095, 9.04, 19.622], [9.328, 3.455, 21.828], [7.568, 4.866, 21.348], [2.677, 7.821, 18.163], [3.979, 0.189, 19.236], [8.57, 4.19, 17.1], [5.825, 3.459, 21.83], [2.335, 2.022, 23.354], [9.385, 3.494, 19.776], [2.332, 7.272, 23.356], [0.617, 8.607, 17.806], [2.371, 9.026, 19.751], [4.131, 9.253, 17.801], [7.587, 7.59, 21.545], [8.281, 1.953, 15.662], [5.828, 4.827, 23.308], [7.499, 2.416, 18.407], [4.07, -0.39, 21.342], [1.966, 6.066, 18.849], [5.833, 8.701, 21.827], [5.825, 2.02, 23.354], [4.515, 6.709, 18.288], [4.083, 7.586, 21.537], [4.101, 1.496, 17.633], [4.077, 0.87, 22.924], [6.084, 8.339, 17.744], [4.079, 2.334, 21.529], [5.77, 4.27, 19.493], [7.582, 6.119, 22.932], [0.585, 7.59, 21.535], [0.587, 4.867, 21.343], [7.575, 2.34, 21.535], [2.248, 2.173, 17.261], [0.585, 6.123, 22.926], [2.334, 8.708, 21.828], [4.087, 4.863, 21.346], [3.664, 8.06, 14.756], [5.599, 1.182, 19.838], [2.669, 7.367, 16.224], [7.578, 0.873, 22.926], [9.337, 7.27, 23.357], [5.516, 7.82, 15.735], [1.088, 0.648, 16.402], [3.809, 7.211, 12.442], [1.226, 4.352, 12.782], [9.303, -0.1, 16.195], [9.459, 1.477, 10.574], [3.821, 10.075, 14.87], [9.878, 8.085, 14.574], [3.624, 4.286, 17.242], [1.723, 5.312, 16.042], [5.175, 1.23, 15.747], [9.386, 8.735, 19.736], [0.892, 3.662, 17.437], [9.379, 0.507, 18.462], [5.512, 5.411, 16.384], [6.585, -0.06, 17.392], [4.065, 4.402, 12.219], [7.694, 7.819, 14.669], [8.081, 3.412, 13.579], [1.835, 8.875, 14.053]]}, "notes_on_the_results": {"known_limit": "Where our DFT code holds a lanthanide's 4f shell in the core, it uses pslibrary's PAW files with an added f projector. That projector was set by agreement with VASP, so a repeat in VASP isn't wholly independent. "}, "run_times": ["melt and quench of 2 cells with the learned potential PET-MAD, 64 runs (162 atoms): 2,143 to 5,808 s each on 4 vCPUs (AMD EPYC, Intel Xeon).", "r²SCAN relaxation in our DFT code, 128 runs (162 atoms): 126 to 911 s each on 16 vCPUs (AMD EPYC, Intel Xeon).", "HSE06 single point in our DFT code, 4 runs (162 atoms): 661 to 1,191 s each on 16 vCPUs (AMD EPYC, Intel Xeon)."]}